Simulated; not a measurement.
{"formula": "TaNb3C2As2", "space_group": "P3m1", "property": "orbital make-up of the electronic states", "method": {"name": "r²SCAN, with Löwdin's projections of the states", "program": "our DFT code", "known_error": "In our tests on 61 crystals, our DFT code and VASP agreed within 0.05 eV on a centre and 1 point on a share nine times in ten, but another choice of orbitals often changes a share by 10 to 60% of itself, and typically moves a centre by 0.1 eV, or by 0.3 for an early metal's d and 0.7 for a metal's p."}, "notes": ["Our DFT code projects the states on free atoms' orbitals, made orthogonal by Löwdin's method, and our own script averages over energy, so counts and shares are approximate.", "A shell's centre is the mean energy of the middle 80% of its filled states, over all its element's atoms, and its marks are the means around their 10% and 90% points. Its count includes its share of the bonds, so a formally empty shell has one too.", "Energies are from the Fermi level, and states are counted down to −17 eV. A shell may have gaps between its marks, so its centre is a mean and needn't be a level. Weight in a distant band can pull a mark far out, and the centre too.", "Densities of states are of both spins, and are converged to about 5%, except beside narrow peaks and in dips. Those at the Fermi level are averaged over about 0.1 eV, so beside a steep edge they take in its tail.", "The rest of the states lies in shells that aren't named, such as most elements' outer s, or in no orbital, as between the atoms. Most metals' empty p shells aren't projected on, so their neighbours' counts and shares take in part of that weight.", "These states are calculated without spin–orbit coupling, which would split Ta 5d."], "structure": {"cell": {"a": 3.34, "c": 11.866}, "sites": [["Ta", "1a", 0, 0, 0], ["Nb", "1a", 0, 0, 0.3113], ["Nb", "1b", "1/3", "2/3", 0.5001], ["Nb", "1b", "1/3", "2/3", 0.8119], ["C", "1c", "2/3", "1/3", 0.4056], ["C", "1c", "2/3", "1/3", 0.9084], ["As", "1a", 0, 0, 0.656], ["As", "1b", "1/3", "2/3", 0.1548]], "relaxed_in": "r²SCAN", "starting_structure": "a calculated one from the Open Quantum Materials Database"}, "values": {"filled_shells": {"Ta 5d": {"electrons_per_atom": 3.9, "centre_eV": null, "lower_mark_eV": null, "upper_mark_eV": -1.1}, "Nb 4d": {"electrons_per_atom": 4.1, "centre_eV": -3.8, "lower_mark_eV": null, "upper_mark_eV": -1.0}, "C 2p": {"electrons_per_atom": 3.2, "centre_eV": -4.88, "lower_mark_eV": -6.5, "upper_mark_eV": -3.1}, "As 4s": {"electrons_per_atom": 1.5, "centre_eV": -12.08, "lower_mark_eV": -13.3, "upper_mark_eV": -8.9}, "As 4p": {"electrons_per_atom": 3.6, "centre_eV": -4.15, "lower_mark_eV": -6.6, "upper_mark_eV": -1.7}}, "states_at_the_fermi_level_per_eV_per_atom": 0.33, "mean_states_per_eV_per_atom_in_ranges_from_the_fermi_level": {"−1.5 to 0 eV": 0.29, "−0.3 to 0 eV": 0.32, "0 to 0.3 eV": 0.35, "0 to 1.5 eV": 0.52}, "shares_at_the_fermi_level_percent": {"Nb 4d": 62, "Ta 5d": 17, "As 4p": 12, "C 2p": 6, "As 4s": 1, "the rest": 3}, "states_at_the_fermi_level_per_eV_per_atom_of_its_element": {"Ta 5d": 0.43, "Nb 4d": 0.54, "C 2p": 0.077, "As 4s": 0.015, "As 4p": 0.15}}, "ground_state": {"method": "r²SCAN", "program": "our DFT code", "energy_above_hull_meV_per_atom": 24, "magnetic_order": "none"}, "notes_on_the_results": {"notes": ["Part of Ta 5d lies far down, among the s bands, which pull its lower mark down to −9.7 eV, and can pull its centre too, which comes out at −4.10 eV, so neither is given as a value.", "Part of Nb 4d lies far down, among the s bands, which pull its lower mark down to −9.1 eV, so that isn't given as a value.", "Within 1.5 eV of the Fermi level the density of states, per eV and atom and averaged over about 0.1 eV, is highest (0.95) at the upper end of that range. Within 1.5 eV of the Fermi level it is lowest (0.18) at −1.00 eV."]}, "run_times": {"this_property": ["Our DFT code, r²SCAN single point with density of states (8 atoms, 432 k-points, 3,174-point k-mesh for the density of states): 21 s on 16 vCPUs (AMD EPYC)."]}}